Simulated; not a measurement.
{"formula": "BiSbO4", "space_group": "Cmcm", "property": "refractive index and optical absorption", "method": {"name": "r²SCAN by independent particles, moved to HSE06's gap, without excitons, local fields, phonons or spin–orbit coupling", "program": "dft", "known_error": "In our tests on 54 crystals with direct gaps over 1.2 eV, it missed the refractive index measured below the gap by 3% on average, while Abbe numbers were about a quarter too high, and absorption near the edge was often only half the measured."}, "notes": ["If p, d or f levels of Bi and Sb form a band edge, spin–orbit coupling mixes them, which can brighten a weak or forbidden transition, though not one that parity forbids, and can shrink the spread between polarisations.", "The onsets share the error of HSE06's gap. In our tests on 31 oxides and halides of Zn, Cd, Ga, In, Ge, Sn or Sb, HSE06's gap was nearly always narrower than the measured one, by 0.55 eV on average."], "caution": "The crystal's structure or ground state is in some doubt; see the notes after the results.", "values": {"refractive_index_at_long_wavelengths": 2.12, "electronic_permittivity": 4.51, "refractive_index_at_589_nm": 2.18, "refractive_index_at_589_nm_by_polarisation": {"along a": 2.2, "along b": 2.13, "along c": 2.21}, "birefringence_at_long_wavelengths": 0.072, "birefringence_at_589_nm": 0.081, "abbe_number": 27, "onset_of_direct_absorption_at_1_per_μm_eV": 4.25, "onset_above_band_gap_eV": 0.91, "onset_of_direct_absorption_at_10_per_μm_eV": 4.66, "direct_absorption_at_589_nm_per_μm": 0, "efficiency_of_an_ideal_solar_cell_0.5_μm_thick_by_direct_absorption_percent": 0.0}, "structure": {"cell": {"a": 3.937, "b": 14.983, "c": 5.556}, "sites": [["Bi", "4c", 0, 0.3125, 0.25], ["Sb", "4c", 0, 0.0873, 0.25], ["O", "4a", 0, 0, 0], ["O", "4c", 0, 0.6028, 0.25], ["O", "8f", 0, 0.1891, 0.0123]], "relaxed_in": "r²SCAN", "starting_structure": "a calculated one from the Open Quantum Materials Database"}, "ground_state": {"method": "r²SCAN", "program": "dft", "energy_above_hull_meV_per_atom": 82, "magnetic_order": "none"}, "notes_on_the_results": {"notes": ["Every transition is moved up by 0.83 eV, which makes the least direct gap 3.85 eV, as in HSE06. The band gap in HSE06 is 3.34 eV, and without phonons nothing is absorbed between the two.", "The transition across r²SCAN's least direct gap, at Γ, is weak: its Kane energy 2|p|²/m is 0.04 eV, as a mean over polarisations (0.00 along a, 0.11 along b and 0.00 along c). The first transition at that point whose mean Kane energy is 1 eV or more lies 0.66 eV higher.", "Direct absorption that is under 1 per μm, but can still matter in a thick piece, begins at the least direct gap of 3.85 eV.", "Some polarisation reaches 1 per μm at 3.89 eV, and at 4.35 eV all of them do, a spread of 0.46 eV. By axis, it is first reached at 4.32 eV along a, 4.35 eV along b and 3.89 eV along c. In between, the strongest absorption falls back to 1.5 per μm, at 4.20 eV.", "Up to 11 eV, the mean ε₂, smoothed by 0.1 eV, has a peak of 7.0 at 7.6 eV.", "The remaining notes are on the crystal's structure and ground state.", "The crystal lies 82 meV per atom above another structure of this formula, a measured one (COD 1558107) in space group C2/c.", "Without spin–orbit coupling, a wide gap in r²SCAN of an oxide of Bi is typically within about 10% of the measured edge of absorption."]}, "run_times": {"this_property": ["HSE06 single point with band energies (12 atoms, 48 k-points, bands at 3 k-points): 14 s on 16 vCPUs (AMD EPYC).", "r²SCAN single point with independent-particle optics (12 atoms, 135 k-points, 90 bands, k·p interpolation between the k-points): 86 s on 4 vCPUs (Intel Xeon).", "r²SCAN single point with independent-particle optics (12 atoms, 135 k-points, 1 k-point for the optics, 20 empty bands): 22 s on 4 vCPUs (Intel Xeon).", "Together these used 11 vCPU-minutes."]}}